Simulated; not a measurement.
{"formula": "Sc3InN", "space_group": "Pm-3m", "property": "dilute substitutional solute", "of": {"solute": "Te"}, "method": {"name": "r²SCAN supercell, relaxed in a fixed cell and corrected for its strain", "program": "dft", "known_error": "In pure non-magnetic metals, plain r²SCAN missed 22 measured heats of solution by 0.13 eV on average and up to 0.5, 32 changes of volume by 0.6 Å³ and up to 3.8, with transition metals' the worst, and 18 bindings with a vacancy by 0.07 eV and up to 0.2, and all three heats at saturation were 0.3 to 0.7 eV too high; no compound was checked."}, "notes": ["One atom of Te took the place of one of In or N or Sc in a supercell of 50 atoms that repeats every 10.0 Å, and the atoms were relaxed in the fixed cell. Each of three unlike sites was calculated.", "Only the kinds of vacancy beside the solute were calculated, and the host's commonest may be another."], "structure": {"cell": {"a": 4.455}, "sites": [["Sc", "3c", 0, 0.5, 0.5], ["In", "1a", 0, 0, 0], ["N", "1b", 0.5, 0.5, 0.5]], "relaxed_in": "r²SCAN", "starting_structure": "a measured one from the Crystallography Open Database"}, "values": {"replaces": "In", "heat_of_solution_from_its_element_eV": -1.29, "chemical_potential_of_the_replaced_atom_for_that_heat_from_its_element_eV": -1.95, "heat_of_solution_at_saturation_eV": 1.47, "change_of_volume_Å3_per_solute_atom": -1.2, "strongest_binding_with_a_neighbouring_vacancy_that_is_not_rare_at_that_chemical_potential_eV": 0.62, "that_vacancy_is_of": "Sc"}, "ground_state": {"method": "r²SCAN", "program": "dft", "energy_above_hull_meV_per_atom": 0, "magnetic_order": "none"}, "notes_on_the_results": {"notes": ["Its heat of solution on In is −1.29 eV, counted from trigonal Te (space group P3_121), so dissolving it gives off heat. That is for the growth of the host that favours the solute most, with a chemical potential, counted from the element at 0 K, of −1.95 eV for In, in equilibrium with elemental Sc and solid Sc₆N₅ from Alexandria. The heat would be 1.66 eV on N and 3.62 eV on Sc, in the growth that favours each. So those differences needn't be site preferences. The Te prefers the site of In to that of N by 3.38 eV where the host is grown poorest in In, the site of In to that of N by 2.53 eV where it is poorest in N, and the site of In to that of N by 2.60 eV where it is poorest in Sc. At saturation the heat on In is 1.47 eV, with chemical potentials, counted from the elements at 0 K, of −2.59 eV for Te and −1.79 eV for In, in equilibrium with solid Sc₆N₅ from Alexandria, solid ScTe from the Materials Project and solid Sc₂Te from the Materials Project. That heat depends on how stable solid Sc₆N₅ really is, for which only a predicted structure was used. The higher the heat at saturation, the less dissolves.", "With the Te on In, relaxing moves the nearest atoms: 12 Sc by 0.02 Å outwards. The Te stays on the site, and as nearest neighbours has 12 Sc at 3.17 Å. By the cell's stress and the host's bulk modulus, each atom of Te would shrink the crystal by 1.2 Å³, or 7% of a mean atom's volume. This state has no moments, and no run started with one on the solute.", "On N the Te would change the volume by +45.4 Å³, and has 6 Sc at 2.54 Å. On Sc it would change the volume by +10.3 Å³, and has 2 N at 2.34 Å.", "Its binding energy with a vacancy of Sc at 3.15 Å is 0.62 eV, so they attract. There the Te, which is on In, hardly moves towards the empty site or away. With other neighbours it is 0.33 eV for In at 4.45 Å. Each is counted from the solute and the vacancy in cells of their own, with every cell corrected for its strain. A lone vacancy takes 2.12 eV on Sc and 2.59 eV on In, in the growth for which the heat of solution is given. A kind that takes over 0.3 eV more than the cheapest is rare, and its binding doesn't count.", "No site between the atoms was calculated. Each cell was relaxed again after the Te, or a lone vacancy's neighbour, had been pushed 0.3 Å off its place, so that no symmetry could hold it. That gained no more than 0.02 eV. A lower form may still have been missed. Zero-point motion and the entropy of vibrations are left out."]}, "run_times": {"this_property": ["Choice of a supercell: 3 s on 16 vCPUs (AMD EPYC).", "r²SCAN single point, 3 runs (5 atoms, 1,800 k-points): 41 to 53 s each on 4 vCPUs (AMD EPYC), summing to 2.3 min.", "r²SCAN single point, 14 runs: from 50 s (49 atoms, 3×3×3 k-mesh, spin-polarised) to 9.1 min (49 atoms, 180 k-points, spin-polarised) on 16 vCPUs (AMD EPYC), summing to 41 min.", "r²SCAN relaxation in a fixed cell, 22 runs (3×3×3 k-mesh): from 28 s (50 atoms, 3 steps) to 5.1 min (49 atoms, spin-polarised, 5 steps) on 16 vCPUs (AMD EPYC), summing to 23 min.", "Together these used 17 vCPU-hours.", "Its runs, timed or not, include those on the perfect crystal, but not any shared ones behind its elements' energies and its competing phases."]}}